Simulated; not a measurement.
{"formula": "Tl2MnV2Se6", "space_group": "C2/m", "property": "relaxed structure and formation energy", "method": {"name": "r²SCAN+rVV10", "program": "our DFT code"}, "notes": ["A learned potential took the relaxation's first steps, and DFT finished it. No distortion of lower symmetry was looked for, except any that an order of spins or orbitals brings, so the crystal may be unstable against one.", "The values with spin–orbit coupling rest on a further run, with no atom moved and the spins started along c. All the others leave it out. In our tests on six compounds, our DFT code and VASP differed by 0.01 eV per atom on average in the coupling's effect on the formation energy.", "The hull is built from a list of measured and predicted phases of these elements, in the same method. Most of those were relaxed by a learned potential and then loosely by DFT, which in a few left the potential's cell as it was.", "In our tests the cohesive energies of 22 transition metals missed by 0.4 eV per atom on average, and a compound carries its elements' errors in proportion.", "Without spin–orbit coupling, which lowers free atoms of Tl, Pb, Bi and Po, the cohesive energy is too high.", "The states at the Fermi level are averaged over about 0.1 eV.", "A label such as Se1 counts that element's sites, in the structure's order.", "Our list of phases has no other structure of this formula, so none was compared.", "Without a U, r²SCAN+rVV10 can turn an insulating sulfide or selenide with moments into a metal, as r²SCAN did GaV₄S₈ in our tests, though most such metals had no gap in HSE06 either.", "r²SCAN+rVV10 can give a metal moments that are too large, or that the real one lacks, and can choose the wrong order."], "values": {"formation_energy_eV_per_atom": -0.753, "energy_above_hull_meV_per_atom": 37, "cohesive_energy_eV_per_atom": 3.87, "band_gap_eV": 0.0, "states_at_fermi_level_per_eV_per_atom": 0.33, "unenhanced_sommerfeld_coefficient_mJ_per_K2_per_mol_of_atoms": 0.79, "density_g_per_cm3": 6.48, "volume_Å3_per_atom": 24.23, "magnetic_order": "ferromagnetic", "kind_of_order_is_decided_in_this_method": true, "net_moment_μB_per_formula_unit": 7.01, "formation_energy_with_spin_orbit_eV_per_atom": -0.729, "band_gap_with_spin_orbit_eV": 0.0, "states_at_fermi_level_with_spin_orbit_per_eV_per_atom": 0.35, "dimensions_of_bonding": 3, "is_polar": false, "nearest_neighbours_Å": {"V–Se": 2.49, "Mn–Se": 2.51, "Tl–Se": 3.16}, "neighbours": {"Tl": "6 Se (2 at 3.16, 2 at 3.19 and 2 at 3.23 Å) and 2 Tl at 3.56 Å", "Mn": "6 Se (4 at 2.51 and 2 at 2.60 Å) [MnSe₆ octahedron, angles 87 to 93°]", "V": "6 Se (2 at 2.49, 2 at 2.57 and 2 at 2.60 Å) and 1 V at 3.35 Å [VSe₆ octahedron, angles 83 to 96°]", "Se1": "2 V at 2.49 Å, 1 Mn at 2.60 Å and 2 Tl at 3.23 Å", "Se2": "1 Mn at 2.51 Å, 2 V at 2.57 and 2.60 Å and 2 Tl at 3.16 and 3.19 Å"}, "shortest_distances_of_other_pairs_Å": {"Mn–V": 3.64}, "lowest_mixture_of_other_formulas": [{"formula": "Tl3VSe4", "space_group": "I-43m", "share_of_atoms": 0.485, "formation_energy_eV_per_atom": -0.632, "structure_is_from": "the Materials Project"}, {"formula": "V5Se8", "space_group": "C2/m", "share_of_atoms": 0.315, "formation_energy_eV_per_atom": -0.987, "structure_is_from": "the Materials Project"}, {"formula": "MnSe", "space_group": "P6_3/mmc", "share_of_atoms": 0.145, "formation_energy_eV_per_atom": -0.93, "structure_is_from": "the Materials Project"}, {"formula": "MnSe2", "space_group": "P-3m1", "share_of_atoms": 0.054, "formation_energy_eV_per_atom": -0.685, "structure_is_by_analogy": true}], "energy_above_that_mixture_meV_per_atom": 37}, "structure": {"cell": {"a": 6.457, "b": 10.893, "c": 7.839, "beta": 104.81}, "sites": [["Tl", "4g", 0, 0.1811, 0], ["Mn", "2c", 0, 0, 0.5], ["V", "4h", 0, 0.3462, 0.5], ["Se", "4i", 0.2696, 0, 0.3034], ["Se", "8j", 0.219, 0.1672, 0.6796]], "relaxed_in": "r²SCAN+rVV10", "before_relaxation": {"source": "a calculated one from the Alexandria database", "space_group": "C2/m", "cell": {"a": 6.496, "b": 10.922, "c": 8.009, "beta": 104.09}, "sites": [["Tl", "4g", 0, 0.181, 0], ["Mn", "2c", 0, 0, 0.5], ["V", "4h", 0, 0.348, 0.5], ["Se", "4i", 0.2706, 0, 0.3065], ["Se", "8j", 0.2171, 0.1682, 0.6749]]}}, "notes_on_the_results": {"notes": ["Through its 6 Se, Tl shares edges with 3 Tl, 2 Mn and 4 V, and corners with 2 Mn and 4 V. Through its 6 Se, Mn shares edges with 4 Tl and 6 V, and corners with 4 Tl. Through its 6 Se, V shares edges with 4 Tl, 3 Mn and 3 V, and corners with 4 Tl.", "The formation energy is relative to hcp Tl, antiferromagnetic δ-Mn (lower in r²SCAN+rVV10 than its usual form), bcc V and trigonal Se.", "The MnSe₂ in the mixture lies 50 meV per atom below a measured form, which is in space group Pa-3 (COD 1010097)."], "on_the_method": {"known_error": "On compounds with a large volume per atom in our tests, it missed measured formation enthalpies by 0.06 eV per atom and volumes by 1.7% on average. Its competing phases and elements may have used any of our builds. Put on one zero, their energies agreed within 0.13 meV per atom in nine of ten, but about one magnetic run in fifty ended in another state."}}, "run_times": {"relaxation_and_ground_state": ["The learned potential PET-OMat, first guess at the structure, which DFT may not use (11 atoms): 6 s on 4 vCPUs (AMD EPYC).", "Our DFT code, r²SCAN+rVV10 single point (11 atoms, 45 k-points, spin-polarised): 24 s on 4 vCPUs (Intel Xeon).", "Our DFT code, r²SCAN+rVV10 single point, 17 runs (spin-polarised, light settings): from 12 s (11 atoms, 135 k-points) to 67 s (22 atoms, 72 k-points) on 16 vCPUs (Intel Xeon), summing to 8.0 min.", "Our DFT code, r²SCAN+rVV10 relaxation, 6 runs (spin-polarised): from 41 s (11 atoms, 384 k-points, 2 steps) to 2.5 min (44 atoms, 96 k-points, 5 steps) on 16 vCPUs (Intel Xeon), summing to 7.9 min.", "Our DFT code, r²SCAN+rVV10 single point with band energies, 2 runs (11 atoms, 384 k-points, spin-polarised): 55 s (bands at 20 k-points) and 64 s (bands at 222 k-points) on 16 vCPUs (Intel Xeon).", "Our DFT code, r²SCAN+rVV10 single point with density of states (11 atoms, 81 k-points, 648-point k-mesh for the density of states, spin-polarised): 23 s on 16 vCPUs (Intel Xeon).", "Our DFT code, r²SCAN+rVV10+SOC single point with density of states (11 atoms, 81 k-points, 648-point k-mesh for the density of states): 2.5 min on 16 vCPUs (Intel Xeon).", "Together these used 5.6 vCPU-hours."]}}